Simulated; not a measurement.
{"formula": "Pt6In2B", "space_group": "Fm-3m", "property": "orbital make-up of the electronic states", "method": {"name": "r²SCAN, with Löwdin's projections of the states", "program": "our DFT code", "known_error": "In our tests on 61 crystals, our DFT code and VASP agreed within 0.05 eV on a centre and 1 point on a share nine times in ten, but another choice of orbitals often changes a share by 10 to 60% of itself, and typically moves a centre by 0.1 eV, or by 0.3 for an early metal's d and 0.7 for a metal's p."}, "notes": ["Our DFT code projects the states on free atoms' orbitals, made orthogonal by Löwdin's method, and our own script averages over energy, so counts and shares are approximate.", "A shell's centre is the mean energy of the middle 80% of its filled states, over all its element's atoms, and its marks are the means around their 10% and 90% points. Its count includes its share of the bonds, so a formally empty shell has one too.", "Energies are from the Fermi level, and states are counted down to −12 eV, or −17 for In 5s, In 5p and B 2p. A shell may have gaps between its marks, so its centre is a mean and needn't be a level. Weight in a distant band can pull a mark far out, and the centre too.", "Densities of states are of both spins, and are converged to about 5%, except beside narrow peaks and in dips. Those at the Fermi level are averaged over about 0.1 eV, so beside a steep edge they take in its tail.", "The rest of the states lies in shells that aren't named, such as most elements' outer s, or in no orbital, as between the atoms. Most metals' empty p shells aren't projected on, so their neighbours' counts and shares take in part of that weight.", "These states are calculated without spin–orbit coupling, which would split In 5p and Pt 5d."], "values": {"filled_shells": {"Pt 5d": {"electrons_per_atom": 9.0, "centre_eV": -3.92, "lower_mark_eV": -6.5, "upper_mark_eV": -1.7}, "In 5s": {"electrons_per_atom": 1.1, "centre_eV": -7.22, "lower_mark_eV": -9.3, "upper_mark_eV": -1.8}, "In 5p": {"electrons_per_atom": 2.0, "centre_eV": -5.09, "lower_mark_eV": -8.5, "upper_mark_eV": -1.8}, "B 2p": {"electrons_per_atom": 2.5, "centre_eV": -6.5, "lower_mark_eV": -8.5, "upper_mark_eV": -2.6}}, "states_at_the_fermi_level_per_eV_per_atom": 0.5, "mean_states_per_eV_per_atom_in_ranges_from_the_fermi_level": {"−1.5 to 0 eV": 0.37, "−0.3 to 0 eV": 0.26, "0 to 0.3 eV": 0.6, "0 to 1.5 eV": 0.39}, "shares_at_the_fermi_level_percent": {"Pt 5d": 65, "In 5p": 18, "B 2p": 6, "In 5s": 1, "the rest": 11}, "states_at_the_fermi_level_per_eV_per_atom_of_its_element": {"Pt 5d": 0.48, "In 5s": 0.022, "In 5p": 0.4, "B 2p": 0.25}}, "structure": {"cell": {"a": 8.227}, "sites": [["Pt", "24e", 0.2557, 0, 0], ["In", "8c", 0.25, 0.25, 0.25], ["B", "4a", 0, 0, 0]], "relaxed_in": "r²SCAN", "starting_structure": "a calculated one from the Alexandria database"}, "ground_state": {"method": "r²SCAN", "program": "our DFT code", "energy_above_hull_meV_per_atom": 0, "magnetic_order": "none"}, "notes_on_the_results": {"notes": ["Within 1.5 eV of the Fermi level the density of states, per eV and atom and averaged over about 0.1 eV, is highest (0.74) at −1.20 eV. Within 1.5 eV of the Fermi level it is lowest (0.059) at −0.55 eV."]}, "run_times": {"this_property": ["Our DFT code, r²SCAN single point with density of states (9 atoms, 8×8×8 k-mesh, 14×14×14 k-mesh for the density of states): 25 s on 4 vCPUs (AMD EPYC)."]}}